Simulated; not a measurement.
{"formula": "Sc6Ga2C", "space_group": "P4/mmm", "property": "relaxed structure and formation energy", "method": {"name": "r²SCAN", "program": "dft", "known_error": "On alloys and other crystals with few anions or none in our tests, it missed measured formation enthalpies by 0.05 eV per atom and volumes by 1.5% on average. Its competing phases and elements may have used any of our builds. Put on one zero, their energies agreed within 0.13 meV per atom in nine of ten, but about one magnetic run in fifty ended in another state."}, "notes": ["A learned potential took the relaxation's first steps, and DFT finished it. No distortion of lower symmetry was looked for, except any that an order of spins or orbitals brings, so the crystal may be unstable against one.", "The hull is built from a list of measured and predicted phases of these elements, in the same method. Most of those were relaxed by a learned potential and then loosely by DFT, which in a few left the potential's cell as it was.", "In our tests the cohesive energies of 22 transition metals missed by 0.4 eV per atom on average, and a compound carries its elements' errors in proportion.", "The states at the Fermi level are averaged over about 0.1 eV.", "A label such as Sc1 counts that element's sites, in the structure's order.", "r²SCAN can give a metal moments that are too large, or that the real one lacks, and can choose the wrong order."], "values": {"formation_energy_eV_per_atom": -0.583, "energy_above_hull_meV_per_atom": 35, "cohesive_energy_eV_per_atom": 4.75, "band_gap_eV": 0.0, "states_at_fermi_level_per_eV_per_atom": 0.55, "unenhanced_sommerfeld_coefficient_mJ_per_K2_per_mol_of_atoms": 1.29, "density_g_per_cm3": 4.01, "volume_Å3_per_atom": 19.39, "magnetic_order": "ferromagnetic", "kind_of_order_is_decided_in_this_method": true, "net_moment_μB_per_formula_unit": 1.83, "dimensions_of_bonding": 3, "is_polar": false, "nearest_neighbours_Å": {"Sc–C": 2.2, "Sc–Ga": 3.11}, "neighbours": {"Sc1": "4 Ga at 3.11 Å and 8 Sc at 3.14 Å [cuboctahedron]", "Sc2": "2 C at 2.22 Å (180° apart), 8 Sc (4 at 3.13 and 4 at 3.14 Å) and 4 Ga at 3.16 Å", "Sc3": "1 C at 2.20 Å, 8 Sc (4 at 3.13 and 4 at 3.14 Å) and 4 Ga at 3.14 Å", "Ga": "12 Sc (4 at 3.11, 4 at 3.14 and 4 at 3.16 Å) [cuboctahedron]", "C": "6 Sc (2 at 2.20 and 4 at 2.22 Å) [CSc₆ octahedron]"}, "lowest_mixture_of_other_formulas": [{"formula": "Sc3GaC", "space_group": "Pm-3m", "share_of_atoms": 0.556, "formation_energy_eV_per_atom": -0.786, "structure_is_from": "the Materials Project"}, {"formula": "Sc2Ga", "space_group": "P6_3/mmc", "share_of_atoms": 0.333, "formation_energy_eV_per_atom": -0.543, "structure_is_by_analogy": true}, {"formula": "Sc", "share_of_atoms": 0.111}], "energy_above_that_mixture_meV_per_atom": 35}, "structure": {"cell": {"a": 4.446, "c": 8.831}, "sites": [["Sc", "2e", 0, 0.5, 0.5], ["Sc", "2f", 0, 0.5, 0], ["Sc", "2g", 0, 0, 0.2496], ["Ga", "2h", 0.5, 0.5, 0.2536], ["C", "1a", 0, 0, 0]], "relaxed_in": "r²SCAN", "before_relaxation": {"source": "a calculated one, made by putting other elements into a structure from the Materials Project or the Crystallography Open Database and relaxing it with the learned potential PET-OMat", "space_group": "P4/mmm", "cell": {"a": 4.463, "c": 8.854}, "sites": [["Sc", "2e", 0, 0.5, 0.5], ["Sc", "2f", 0, 0.5, 0], ["Sc", "2g", 0, 0, 0.2488], ["Ga", "2h", 0.5, 0.5, 0.2535], ["C", "1a", 0, 0, 0]]}}, "notes_on_the_results": {"notes": ["The formation energy is relative to hcp Sc (ferromagnetic in r²SCAN, unlike the real metal; the moments lower that metal by about 40 meV per Sc atom), α-Ga and graphite.", "Another structure of this formula, one from Alexandria in space group Fm-3m, lies 2 meV per atom below the crystal, which counts as a tie, and has nearly the same volume."]}, "run_times": {"relaxation_and_ground_state": ["The learned potential PET-MAD, first guess at the structure, which DFT may not use (9 atoms): 11 s on 4 vCPUs (Intel Xeon).", "r²SCAN single point, 8 runs (9 atoms): from 13 s (294 k-points, light settings) to 63 s (512 k-points, spin-polarised) on 4 vCPUs (Intel Xeon), summing to 4.1 min.", "r²SCAN single point, 10 runs (spin-polarised): from 15 s (18 atoms, 196 k-points, light settings) to 3.4 min (36 atoms, 96 k-points, light settings) on 16 vCPUs, summing to 7.8 min.", "r²SCAN relaxation, 3 runs (spin-polarised): from 12 s (9 atoms, 216 k-points, 4 steps) to 61 s (36 atoms, 54 k-points, 5 steps) on 16 vCPUs (AMD EPYC), summing to 97 s.", "r²SCAN single point (9 atoms, 294 k-points, spin-polarised, light settings): 2.1 min on 4 vCPUs (Intel Xeon).", "r²SCAN single point, 2 runs (18 atoms, spin-polarised, light settings): 20 s (196 k-points) and 29 s (150 k-points) on 16 vCPUs (AMD EPYC).", "r²SCAN single point with band energies (9 atoms, 512 k-points, bands at 144 k-points, spin-polarised): 23 s on 16 vCPUs (Intel Xeon).", "Together these used 3.3 vCPU-hours."]}}